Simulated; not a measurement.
{"formula": "Rb3Ru2O6", "space_group": "R3", "property": "relaxed structure and formation energy", "method": {"name": "r²SCAN", "program": "dft", "known_error": "On oxides and halides in our tests, it missed measured formation enthalpies by 0.07 eV per atom and volumes by 1% on average. Its competing phases and elements may have used any of our builds. Put on one zero, their energies agreed within 0.13 meV per atom in nine of ten, but about one magnetic run in fifty ended in another state."}, "notes": ["A learned potential took the relaxation's first steps, and DFT finished it. No distortion of lower symmetry was looked for, except any that an order of spins or orbitals brings, so the crystal may be unstable against one.", "The hull is built from a list of measured and predicted phases of these elements, in the same method. Most of those were relaxed by a learned potential and then loosely by DFT, which in a few left the potential's cell as it was.", "In our tests the cohesive energies of 22 transition metals missed by 0.4 eV per atom on average, and a compound carries its elements' errors in proportion.", "A label such as Rb1 counts that element's sites, in the structure's order.", "The formation energy is relative to bcc Rb, hcp Ru and O₂ molecules.", "Our list of phases has no other structure of this formula, so none was compared.", "Its gap is called direct or indirect in the zone of the magnetic cell, which is twice as large as the crystal's primitive cell and folds its bands.", "The calculation leaves out spin–orbit coupling, which is strong on Ru, and can change or remove the moments, and with them the order and any gap.", "r²SCAN can choose the wrong magnetic order, or give one to a crystal that really has none."], "caution": "Some of these results are doubtful; see the notes after them.", "values": {"formation_energy_eV_per_atom": -1.443, "energy_above_hull_meV_per_atom": 0, "cohesive_energy_eV_per_atom": 4.34, "band_gap_eV": 0.69, "gap_is_direct": true, "least_direct_gap_eV": 0.69, "density_g_per_cm3": 4.81, "volume_Å3_per_atom": 17.4, "magnetic_order": "antiferromagnetic", "kind_of_order_is_decided_in_this_method": true, "net_moment_μB_per_formula_unit": 0.0, "dimensions_of_bonding": 3, "is_polar": true, "nearest_neighbours_Å": {"Ru–O": 1.95, "Rb–O": 2.73}, "neighbours": {"Rb1": "7 O (6 at 2.79 to 2.98 and 1 at 3.54 Å) and 1 Ru at 3.39 Å [2 more O at 4.11 to 4.12 Å]", "Rb2": "7 O at 2.73 to 3.33 Å", "Ru1 and Ru4": "6 O at 1.95 to 2.00 Å and 1 Ru at 2.47 Å [RuO₆ octahedron, angles 78 to 100°]", "Ru2 and Ru3": "6 O at 1.97 to 2.03 Å and 1 Ru at 2.47 Å [RuO₆ octahedron, angles 78 to 101°]", "O1 and O3": "2 Ru at 1.95 to 2.03 Å (77 to 86° apart) and 4 Rb (3 at 2.81 to 2.95 and 1 at 3.33 to 3.54 Å)", "O2 and O4": "2 Ru at 1.95 to 2.01 Å (77 to 86° apart) and 3 Rb at 2.73 to 3.11 Å"}, "shortest_distances_of_other_pairs_Å": {"Rb–Rb": 3.62}, "lowest_mixture_of_other_formulas": [{"formula": "Rb2RuO4", "space_group": "Pnma", "share_of_atoms": 0.955, "formation_energy_eV_per_atom": -1.476, "structure_is_from": "the Materials Project"}, {"formula": "Ru", "share_of_atoms": 0.045}], "energy_above_that_mixture_meV_per_atom": -34}, "structure": {"cell": {"a": 11.309, "c": 10.368}, "sites": [["Rb", "9b", 0.0247, 0.3964, 0], ["Rb", "9b", 0.0647, 0.7039, 0.6761], ["Ru", "3a", 0, 0, 0.1721], ["Ru", "3a", 0, 0, 0.4106], ["Ru", "3a", 0, 0, 0.6715], ["Ru", "3a", 0, 0, 0.9095], ["O", "9b", 0.021, 0.1381, 0.0416], ["O", "9b", 0.0321, 0.1404, 0.5408], ["O", "9b", 0.1481, 0.1246, 0.2853], ["O", "9b", 0.1521, 0.1136, 0.7957]], "relaxed_in": "r²SCAN", "before_relaxation": {"source": "a guess, made by putting other elements into another crystal's structure, and relaxing or resizing it with learned potentials", "space_group": "R3", "cell": {"a": 11.324, "c": 10.38}, "sites": [["Rb", "9b", 0.0236, 0.3965, 0], ["Rb", "9b", 0.0665, 0.7045, 0.6768], ["Ru", "3a", 0, 0, 0.1746], ["Ru", "3a", 0, 0, 0.4137], ["Ru", "3a", 0, 0, 0.6737], ["Ru", "3a", 0, 0, 0.9131], ["O", "9b", 0.0192, 0.1364, 0.0445], ["O", "9b", 0.0336, 0.1411, 0.5427], ["O", "9b", 0.1448, 0.1236, 0.2919], ["O", "9b", 0.1497, 0.1121, 0.7949]]}}, "notes_on_the_results": {"notes": ["Through its 6 O, each Ru shares faces with 2 Ru. That count leaves out Rb.", "The relaxed crystal is itself among the listed phases, one built by analogy with a form of K₃Ir₂O₆.", "Without a U, the gap in r²SCAN of a compound with moments on an open d shell can be several times too narrow."]}, "run_times": {"relaxation_and_ground_state": ["The learned potential PET-MAD, first guess at the structure, which DFT may not use (22 atoms): 13 s on 4 vCPUs (AMD EPYC).", "r²SCAN single point, 2 runs (22 atoms): 18 s (54 k-points, light settings) and 55 s (3×3×3 k-mesh, spin-polarised) on 4 vCPUs (Intel Xeon).", "r²SCAN single point, 24 runs (spin-polarised): from 7 s (22 atoms, 54 k-points, light settings) to 2.9 min (44 atoms, 60 k-points) on 16 vCPUs, summing to 21 min.", "r²SCAN relaxation, 4 runs (spin-polarised): from 7.5 min (22 atoms, 54 k-points, 15 steps) to 39 min (44 atoms, 60 k-points, 6 steps) on 16 vCPUs (Intel Xeon), summing to 80 min.", "r²SCAN single point, 16 runs (spin-polarised, light settings): from 24 s (44 atoms, 3×3×3 k-mesh) to 9.1 min (44 atoms, 32 k-points) on 16 vCPUs, summing to 35 min.", "r²SCAN relaxation, 5 runs (spin-polarised): from 39 s (22 atoms, 5×5×5 k-mesh, 2 steps) to 3.6 min (44 atoms, 32 k-points, 10 steps) on 16 vCPUs (Intel Xeon), summing to 8.6 min.", "r²SCAN single point with band energies, 2 runs (44 atoms, 4×4×4 k-mesh, spin-polarised): 2.7 min (bands at 46 k-points) and 4.1 min (bands at 56 k-points) on 16 vCPUs (Intel Xeon).", "Together these used 40 vCPU-hours."]}}